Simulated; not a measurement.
{"film": "amorphous Ga–Zn oxide (Ga:Zn = 1:2)", "defect": "one H in an oxygen vacancy", "series": "Single H atoms in oxygen vacancies in amorphous Ga–Zn oxide (Ga:Zn = 1:2), from site to site", "method": "Plane-wave PAW DFT in our DFT code, at the one k-point (¼, ¼, ¼) and at the film's own fixed lattice. r²SCAN found the structures, with the middle of a smooth cutoff at 330 eV in the searches and then at 540 eV. HSE06, DD-PBE0 and HISS are single points at those structures, at 510 eV. DD-PBE0 has 1/ε∞ = 0.302 of exact exchange, by the film's calculated ε∞, and HISS is a double range-separated hybrid. An even number of electrons was relaxed without spin, and then tested for a lower magnetic state in r²SCAN, but in the hybrids only at saddles with a narrow gap. \"HSE06, relaxed\" is no single point, but has each structure converged again in HSE06. At each charge DFT relaxed starting structures about the site, and for a full shell that stayed there a learned potential proposed more. The lowest form at the site was taken, which needn't be the lowest in the cell. Where hops were searched, it then settled, step by step, into any lower minimum that it reaches with its electrons kept, either over less than 0.2 eV or, if that minimum is no hop away, by a way no higher than its lowest hop. Values are for the settled form unless they say otherwise. Only forms with the H on metal were searched, and a hydroxyl beside trapped electrons may lie lower. Further electrons count as the defect's if a metal within 4.2 Å of the H has a good share of them, so their trap may be a new bond beside it. Some starts at −1 moved metals or an O by 1 to 3 Å to make room for one, and how fast such a form arises is unknown. The learned potential followed up only the first round of those starts, and only where that gave a new or lower form. A formation energy has the Fermi level at the conduction edge, counts O from ½O₂ and H from ½H₂ at rest, and has Kumagai and Oba's correction for a charge's images. A level (q/q′) is the Fermi level at which those charges tie. Levels are counted from the same method's conduction edge in the perfect cell, with its atoms at rest, so a negative one is in the gap and a positive one in the band. That edge is at Γ, from a 2×2×2 mesh. Electrons that spread over more than a quarter of the atoms are the band's, and give no value. Atoms' shares and charges, lengths and harmonic wavenumbers are r²SCAN's. A free energy adds the ideal gas and three modes for each atom that comes or goes, and no other change in the film's vibrations or edges. To see whether the glass itself had relaxed, each full shell's form was undone, with any missing O put back in the best of up to 25 holes. A form one hop away wasn't, and may include such a gain. It's the end of one of the lowest few hops, and others may end lower. In, Ga and Zn count as bonded to O within 2.65, 2.35 and 2.5 Å, and to H within 2.45, 2.2 and 2.25. A bond to O is broken or made if it passes that by 0.15 Å on both sides. Coordinates are in Å from the O, the vacant site, the H or the middle of two H.", "film's_making": "The film is modelled by 7 cubic, periodic and stoichiometric cells of 156 atoms, with no surface and no hydrogen of their own. A learned potential cooled each from a melt, at 30 K/ps from 1,900 to 700 K, at no pressure. Most compositions were cooled more slowly, but those like this one then tend to crystallise. 1 more of this film's cells was dropped for beginning to crystallise. r²SCAN relaxed the cells to zero pressure, though a cube keeps a shear stress of about 1 GPa, and aged them: it put a vacancy (neutral, and +2) or a proton at each O, or a hydride beside each metal atom, relaxed, undid that and relaxed again, and kept any form that was over 0.04 eV lower with no O–O or metal–metal bond. A wider search can still find lower ones. A sputtered or ALD film isn't made so, and its structure may differ.", "known_errors": "At 34 sites r²SCAN's search was repeated with twice the effort and another seed. Of their 60 forms, 49 kept their energy within 0.05 eV. Seven came out lower, by up to 0.4 eV (about 30% of r²SCAN's gap), and four higher, by up to 0.75. Forms in five compositions were relaxed again in cells eight times as large, in r²SCAN at the lower cutoff and with no new search. Some bare vacancies then gave their electrons to the band, and fell by 0.4 to 1.5 eV (30% of r²SCAN's gap or more), so the small cell can hold forms that a film wouldn't. They were all three neutral ones whose filled level lay within 0.3 eV of the conduction edge, three of 13 from there to 0.7, and seven of nine at +1 within 0.6, but none of 13 deeper forms. With electrons kept at the defect, 39 levels moved by 0.05 eV (root mean square; 4% of that gap), and 81 formation energies by 0.06, but 20 others, in which more than five atoms move over 0.5 Å, by 0.18 (15%). At the same structures, 16 r²SCAN levels differed in VASP by 0.04 eV, and 40 formation energies by 0.07 (root mean squares; 3 and 5% of the gap). From each method's conduction edge, 29 levels lay on average 0.57 eV higher in r²SCAN than in the RPA with G₀W₀'s edge, and 0.40 higher in HSE06 (19 and 14% of G₀W₀'s gap). DD-PBE0's and HISS's differed from the RPA's by 2 and 5% of it (root mean squares), though their gaps are 17% wider. Those tests were made before starts that rearrange the film were added at −1. With about twice the starts, that form's energy then stayed within 0.05 eV at 11 of 16 sites, fell at two, by up to 0.7 eV (about half of r²SCAN's gap), and rose at three, by up to 0.5. In cells eight times as large, 20 forms with two electrons trapped beside one H were relaxed again too. Five of the nine whose filled level lay over r²SCAN's conduction edge or within 0.3 eV of it gave them to the band, but none of 11 deeper ones. With their electrons kept, their levels moved by 0.05 eV (root mean square; 3% of r²SCAN's gap). ", "lab_check": "We found no measured thermodynamic level or formation energy of this defect in an amorphous film, so those and their trends with composition are unchecked. In crystalline ZnO, r²SCAN makes H on an O site a shallow donor, as is observed. Five of hydrogen's harmonic wavenumbers in crystalline ZnO and In₂O₃ were 5.3% from measured ones in r²SCAN (root mean square, with the stretches' anharmonicity taken out), which just misses our bar of 5%. This defect's two were 8% low and 5% high. HSE06's gap of amorphous InGaZnO₄ is 21% under measured ones, and DD-PBE0's and HISS's are 8 to 9% over.", "cell": {"atoms": "Ga24 Zn48 O84", "side_Å": 12.45, "film's_density_g/cm³": 5.14}, "site": "cell 2, site 108 (Ga2Zn2), an O that was chosen at random, apart from its cell's others", "that_O_in_the_perfect_film": {"its_metals_(and_how_many_O_each_has)": "Ga at 1.87 Å (4 O), Ga at 1.93 Å (4 O), Zn at 2.01 Å (4 O), Zn at 2.18 Å (4 O)", "Bader_charge_e": -1.31, "electron's_potential_energy_over_the_mean_at_O_eV": -0.9, "atoms_within_3.5_Å_xyz": "O 0.00 0.00 0.00; Ga 1.29 1.32 -0.31; Ga 0.06 -0.27 1.91; Zn -1.85 -0.01 -0.78; Zn 0.45 -1.93 -0.91; O -1.25 -1.54 2.07; O 2.87 0.37 -0.36; O -0.57 1.41 2.52; O 1.76 -0.62 2.39; O -1.46 1.09 -2.42; O 0.96 -2.83 0.72; O 1.26 2.21 -1.89; O 1.46 2.67 1.00; O -2.96 1.30 0.25; O 1.62 -1.50 -2.38; O -1.25 -2.63 -1.49"}, "cell's_gap_eV": {"r²SCAN": 1.56, "HSE06": 2.76, "DD-PBE0": 3.97, "HISS": 3.69, "HSE06, relaxed": 2.79}, "calculated_static_permittivity_in_the_correction": 10.6, "charges": [{"charge": "+1", "starting_structures": "29", "hydrogen_is": "H on metal", "hydrogen": [{"nearest_O_Å": 2.715, "its_metals": "Ga at 1.54 Å (3 O)", "Bader_charge_e": -0.36}], "from_the_chosen_site_Å": 0.54, "film's_change": {"furthest_move": "Ga by 1.79 Å", "move_over_0.5_Å": "1 Ga, 3 Zn and 2 O", "bonds_broken": "1 Ga–O and 2 Zn–O", "bonds_made": "2 Ga–O and 5 Zn–O"}, "atoms_within_3.5_Å_xyz": "H 0.00 0.00 0.00; Ga 1.27 0.84 -0.25; Zn -2.03 -1.51 0.06; O -2.66 0.42 0.32; O 2.88 -0.10 -0.33; O 1.37 1.81 -1.82; Zn -1.87 1.85 1.26; O -0.25 0.88 2.78; O 1.62 2.27 1.00; O -1.26 -2.15 1.72; O -1.22 0.53 -2.96; Zn 0.75 -2.93 -1.17; O -1.18 -2.90 -1.38", "H's_wavenumbers_cm⁻¹": [1960, 571, 568], "formation_energy_eV": {"r²SCAN": 3.11, "HSE06": 3.21, "DD-PBE0": 3.78, "HISS": 3.87, "HSE06, relaxed": 3.22}, "of_which_the_images'_correction_in_r²SCAN_eV": 0.09, "to_add_for_a_free_energy_eV": {"note": "Those two gases can't be in equilibrium together. In H₂, water sets a far lower potential for O, which wasn't calculated."}}, {"charge": "0", "starting_structures": "8, of which 4 gave electrons to the conduction band", "hydrogen_is": "H on metal", "hydrogen": [{"nearest_O_Å": 2.744, "its_metals": "Ga at 1.55 Å (3 O)", "Bader_charge_e": -0.38}], "trapped_electrons": {"of_the_highest_filled_level": "Ga with 3 O has 22% (and gains 0.46 e), Zn with 3 O has 18% (and gains 0.24 e)", "closest_of_those_metals": "Ga–Zn at 2.68 Å, against 3.02 in the perfect film"}, "from_the_chosen_site_Å": 0.45, "film's_change": {"furthest_move": "O by 1.76 Å", "move_over_0.5_Å": "4 O, 1 Ga and 6 Zn", "bonds_broken": "2 Ga–O and 7 Zn–O", "bonds_made": "2 Ga–O and 9 Zn–O"}, "trapped_electrons'_Kohn–Sham_level_eV": {"r²SCAN": -1.04, "HSE06": -1.87, "DD-PBE0": -3.01, "HISS": -2.62, "HSE06, relaxed": -1.8}, "formation_energy_eV": {"r²SCAN": 4.6, "HSE06": 4.56, "DD-PBE0": 4.66, "HISS": 4.96, "HSE06, relaxed": 4.55}}, {"charge": "−1", "starting_structures": "77, of which 21 gave electrons to the conduction band, 9 trapped their charge elsewhere in the film and 1 went to another place or bonding", "hydrogen_is": "H on metal", "hydrogen": [{"nearest_O_Å": 2.769, "its_metals": "Ga at 1.55 Å (3 O)", "Bader_charge_e": -0.38}], "trapped_electrons": {"of_the_highest_filled_level": "Ga with 3 O has 22% (and gains 0.72 e), Zn with 3 O has 20% (and gains 0.44 e)", "closest_of_those_metals": "Ga–Zn at 2.39 Å, against 3.02 in the perfect film"}, "from_the_chosen_site_Å": 0.45, "film's_change": {"furthest_move": "O by 1.91 Å", "move_over_0.5_Å": "5 O, 1 Ga and 6 Zn", "bonds_broken": "2 Ga–O and 8 Zn–O", "bonds_made": "2 Ga–O and 9 Zn–O"}, "atoms_within_3.5_Å_xyz": "H 0.00 0.00 0.00; Ga 1.21 0.90 -0.32; O -2.73 0.43 0.13; Zn -2.26 -1.65 0.01; O -0.42 0.98 2.60; O 2.85 0.00 -0.41; O 1.21 1.82 -1.91; Zn -1.88 1.83 1.25; O 1.52 2.35 0.93; O -1.44 -2.12 1.70; Zn -2.39 0.91 -1.94; Zn 0.67 -2.95 -1.07; O 1.98 -1.17 2.32; Ga -0.39 1.80 -2.90; Ga 0.80 -0.35 3.33; O 1.56 -1.92 -2.41", "H's_wavenumbers_cm⁻¹": [1960, 602, 592], "trapped_electrons'_Kohn–Sham_level_eV": {"r²SCAN": -0.59, "HSE06": -1.32, "DD-PBE0": -2.4, "HISS": -1.93, "HSE06, relaxed": -1.34}, "formation_energy_eV": {"r²SCAN": 4.17, "HSE06": 3.78, "DD-PBE0": 3.36, "HISS": 3.76, "HSE06, relaxed": 3.76}, "of_which_the_images'_correction_in_r²SCAN_eV": 0.11, "to_add_for_a_free_energy_eV": {"note": "Those two gases can't be in equilibrium together. In H₂, water sets a far lower potential for O, which wasn't calculated."}}], "level_(+1/−1)_from_the_conduction_edge_eV": {"r²SCAN": 0.53, "HSE06": 0.29, "DD-PBE0": -0.21, "HISS": -0.05, "HSE06, relaxed": 0.27}, "stable_charge_at_the_conduction_edge,_before_any_hop": {"r²SCAN": "+1", "HSE06": "+1", "DD-PBE0": "−1", "HISS": "−1", "HSE06, relaxed": "+1"}, "those_methods_agree_on_it": false, "formation_energy_of_this_site's_vacancy_with_no_H,_before_any_settling_elsewhere,_by_charge_eV": {"+2": {"r²SCAN": 4.67, "HSE06": 5.05, "DD-PBE0": 6.21, "HISS": 6.37, "HSE06, relaxed": 5.07}, "0": {"r²SCAN": 4.03, "HSE06": 3.86, "DD-PBE0": 4.0, "HISS": 4.37, "HSE06, relaxed": 3.85}}, "energy_of_filling_it_from_H₂,_for_each_H,_with_electrons_at_the_conduction_edge_eV": {"from charge 0 to +1": {"r²SCAN": -0.92, "HSE06": -0.65, "DD-PBE0": -0.22, "HISS": -0.5, "HSE06, relaxed": -0.63}, "from charge +2 to +1": {"r²SCAN": -1.57, "HSE06": -1.84, "DD-PBE0": -2.43, "HISS": -2.5, "HSE06, relaxed": -1.85}}, "notes": ["At charge +1, the film doesn't go back once the defect is undone, but in r²SCAN stays 0.20 eV over where it began.", "At charge 0, the program warns of unconfirmed_state in r²SCAN, HSE06, DD-PBE0 and relaxed HSE06.", "At charge −1, the film doesn't go back once the defect is undone, but in r²SCAN stays 0.20 eV over where it began."], "note_on_the_runs": "A run of rough relaxations has up to four, with the time of all and the steps of the longest.", "run_times": ["rough r²SCAN relaxations of a search, in our DFT code, 52 runs (156 atoms): 60 to 1,836 s each on 4 vCPUs (AMD EPYC, Intel Xeon).", "relaxations with a learned potential, and not DFT, 3 runs (156 atoms): 3 to 7 s each on one shared H100.", "r²SCAN relaxation and single point, in our DFT code, 6 runs (156 atoms): 159 to 1,235 s each on 8 vCPUs (AMD EPYC, Intel Xeon).", "single points in HSE06, DD-PBE0, HISS, with the search for lower states, in our DFT code, 3 runs (156 atoms): 36 to 164 s each on one H100.", "HSE06 relaxation and single point, in our DFT code, 3 runs (156 atoms): 19 to 64 s each on one H100.", "r²SCAN force constants by finite differences, in our DFT code, 3 runs (156 atoms): 246 to 577 s each on 8 vCPUs (AMD EPYC, Intel Xeon).", "the molecule O₂ in each method, in our DFT code (2 atoms): 43 s on one H200.", "the molecule H₂ in each method, in our DFT code (2 atoms): 42 s on one H200.", "single points in HSE06, DD-PBE0, HISS, with the search for lower states, in our DFT code (156 atoms): 1,598 s on 16 vCPUs (Intel Xeon).", "HSE06 relaxation and single point, in our DFT code (156 atoms): 1,850 s on 16 vCPUs (Intel Xeon).", "single points in r²SCAN, HSE06, DD-PBE0, HISS, with the search for lower states, in our DFT code (156 atoms): 100 s on one H100.", "single points in HSE06, with the search for lower states, in our DFT code (156 atoms): 37 s on one H100."]}